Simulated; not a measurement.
{"film": "amorphous In–Ga–Sn–Zn oxide (In:Ga:Sn:Zn = 2:1:1:2)", "defect": "one added H", "series": "Added H atoms in amorphous In–Ga–Sn–Zn oxide (In:Ga:Sn:Zn = 2:1:1:2), from site to site", "method": "Plane-wave PAW DFT in our DFT code, at the one k-point (¼, ¼, ¼) and at the film's own fixed lattice. r²SCAN found the structures, with the middle of a smooth cutoff at 330 eV in the searches and then at 540 eV. HSE06, DD-PBE0 and HISS are single points at those structures, at 510 eV. DD-PBE0 has 1/ε∞ = 0.259 of exact exchange, by the film's calculated ε∞, and HISS is a double range-separated hybrid. An even number of electrons was relaxed without spin, and then tested for a lower magnetic state in r²SCAN, but in the hybrids only at saddles with a narrow gap. \"HSE06, relaxed\" is no single point, but has each structure converged again in HSE06. At each charge DFT relaxed starting structures about the site, and for a full shell that stayed there a learned potential proposed more. The lowest form at the site was taken, which needn't be the lowest in the cell. Where hops were searched, it then settled, step by step, into any lower minimum that it reaches with its electrons kept, either over less than 0.2 eV or, if that minimum is no hop away, by a way no higher than its lowest hop. Values are for the settled form unless they say otherwise. H was searched throughout one sphere, of radius 3.5 Å about an O, so its forms lie at different places. At +1 it's a hydroxyl. At −1 it was searched as H⁻ on metal, and separately as a hydroxyl beside two electrons that metals trap within 4.2 Å of the H, and a level takes the lower of those in each method unless it says otherwise. That second search mostly began by drawing two metals together as the O between them made way, or by making room for a lone pair on any Sn, Sb or Ge. It had no learned potential, hops or settling, so how fast its form arises is unknown, and charge 0 wasn't started from it. A hop moves an O or H by over 1.5 Å to another site, or changes what an H is bonded to. It keeps any trapped electrons at every minimum and saddle on its way, and in r²SCAN has a barrier back of at least 0.15 eV. Its barrier is r²SCAN's highest saddle over the start, with no zero-point energy or correction for images. Where it has several, those within 0.1 eV of that one were tested too, and some lower ones, as where its prefactor is large. Its rate adds the waiting time over any of them that lengthens the wait by a quarter or more in some method. An untested one may still be the slowest. A rate is along that one way, and counts no time in any minimum but the start. A hop's end may fall further. A single hop may be undone, so these aren't the activation energies of diffusion. Climbing-image nudged elastic bands (NEBs) ran towards the likeliest neighbouring minima. A saddle was sought at each hump, and any that converged was relaxed down both sides, until saddles, or NEBs with no hump, joined the two ends, or a few rounds had run. The lowest hops found are given, with each sort of end in turn. Rates are from harmonic transition-state theory with quantum modes and no thermal expansion, times Skodje and Truhlar's tunnelling factor for a parabolic barrier. A prefactor is one saddle's rate divided by exp(−barrier/kT), so it includes the zero-point energy, which the barrier leaves out. Every method's rate has r²SCAN's prefactor, in which any other mode within 15 cm⁻¹ of zero counts as 15. The modes are the whole cell's, at the lower cutoff. Structures and charges are r²SCAN's. A metal counts as bonded to O and to H within 2.65 and 2.45 Å for In, 2.35 and 2.2 Å for Ga, 2.6 and 2.35 Å for Sn and 2.5 and 2.25 Å for Zn. A bond to O is broken or made if it passes that by 0.15 Å on both sides. Coordinates are in Å from the O, the vacant site, the H or the middle of two H.", "film's_making": "The film is modelled by 6 cubic and periodic cells of 145 atoms, with no surface and no hydrogen of their own. They're fully oxidised (In at +3, Ga at +3, Sn at +4, Zn at +2), so no cation dopes them, and they have no carriers. A learned potential cooled each from a melt, at 30 K/ps from 1,900 to 700 K, at no pressure. Its cations began mixed at random, and cells so small can't show whether they would separate. 1 more of this film's cells was dropped for beginning to crystallise. r²SCAN relaxed the cells to zero pressure, though a cube keeps a shear stress, mostly of 1 to 2 GPa, and aged them: it put a vacancy (neutral, and +2) or a proton at each O, or a hydride beside each metal atom, relaxed, undid that and relaxed again, and kept forms that were over 0.04 eV lower with no O–O or metal–metal bond. A wider search can still find lower ones. A sputtered or ALD film isn't made so, and its structure may differ.", "known_errors": "A random sample of defects was repeated, across some tens of amorphous oxides of In or Sn with various other cations. At the same structures, 55 r²SCAN barriers differed in VASP by 0.04 eV (root mean square; 5% of their mean). Against the RPA at the same structures, 227 barriers differed by 14% of their mean in r²SCAN, 8% in HSE06, 7% in DD-PBE0 and 18% in HISS (root mean squares). On average r²SCAN's were 7% lower, and HISS's 7% higher. The following tests are of the same methods in amorphous In–Ga–Zn oxides, and not in this film. At 34 sites r²SCAN's search was repeated with twice the effort and another seed. Of their 50 lowest barriers, 37 stayed within 0.05 eV. The rest moved by a median of 24%, and three several-fold, mostly as the defect began in another form. At the full cutoff and with opposite finite differences, 12 hops' r²SCAN prefactors moved by 0.08 of a decade (root mean square; 20%), but the harmonic approximation itself wasn't tested. Converged again in cells eight times as large, in r²SCAN at the lower cutoff, 61 barriers moved by 0.10 eV (root mean square; 12% of their mean), and most where the defect rearranges the film widely. Nine more had saddles whose filled level lay over r²SCAN's conduction edge or within 0.3 eV of it, and at least four of those ionised. Even with their electrons kept at the defect, the nine fell by 25% on average (17% in HSE06 at those structures), and two by over 75%. ", "lab_check": "Nothing that this method gives for defects in this film has been checked against measurements. Against six measured amorphous oxides with Sn or Mg, HSE06's gaps were on average 31% too narrow, and HISS's and DD-PBE0's 12 and 15% off (root mean squares). What follows is of the same method in oxides of In, Ga and Zn alone. We found no measurement of single hops in a film, or of H⁻'s, so only H⁺'s long-range diffusion was tested. For H⁺ in crystalline In₂O₃, HSE06's diffusivity at 450 °C was 6 times the measured one, within our bar of 30 times, but its activation energy was 44% (0.21 eV) too high, which misses our bar of 25%. In amorphous InGaZnO₄, HSE06's diffusivity (a geometric mean of eight cells) was off from four measured ones by a factor of 12 (from the logarithms' root mean square), within the bar of 30, being about 12 times too low at 100 °C and 19 times too high at 400. Its activation energy was 54% (0.44 eV) over the slope through those four, which misses the bar of 25%, and the other methods' were 46 to 68% over. The search was widened after the first comparison, in which HSE06 had a factor of 14 and 61%. The four are from one study, by way of a later paper's figure, of films rich in H whose ratio we took to be 1:1:1, and don't lie on one line: deuterium's slope up to 200 °C is 0.89 eV, and H's from 300 °C is 1.29. In crystalline ZnO, where we set no bar as measured slopes disagree, HSE06's diffusivity at 300 °C was about 85 times two measured ones, which traps may lower. Models of films' anneals and transistors' drift that were built on like calculations have missed their tests against measurements.", "cell": {"atoms": "In20 Ga10 Sn10 Zn20 O85", "side_Å": 12.07, "film's_density_g/cm³": 6.36}, "site": "cell 1, site 104, an O that was chosen at random, apart from its cell's others", "charges": [{"charge": "+1", "start": {"hydrogen_is": "a hydroxyl", "hydrogen": [{"nearest_O_Å": 0.983, "next_O_Å": 2.02, "between_those_O_Å": 2.88, "nearest_O's_metals": "Zn at 2.07 Å (4 O), In at 2.27 Å (6 O), In at 2.27 Å (6 O)", "Bader_charge_e": 0.61}]}, "search": "17 relaxations at neighbouring places, 32 NEBs and 43 saddles", "hops": [{"hop": "the proton moves to another O", "saddles_on_the_way": 1, "H_moves_Å": [0.96], "film's_change": {"furthest_move": "O by 0.21 Å"}, "saddle": {"its_unstable_mode_moves_most": "H", "hydrogen": [{"nearest_O_Å": 1.224, "next_O_Å": 1.29, "between_those_O_Å": 2.49, "nearest_O's_metals": "Sn at 2.13 Å (6 O), In at 2.23 Å (6 O), In at 2.37 Å (7 O)", "Bader_charge_e": 0.61}], "atoms_within_3.5_Å_of_the_moving_H_xyz": "H 0.00 0.00 0.00; O -0.52 -1.07 0.29; O 0.75 0.92 -0.51; Zn 2.12 -0.53 -0.51; O -2.31 0.73 0.97; In -0.50 -1.85 -1.95; Sn -1.72 -0.89 2.04; O 2.29 -0.85 1.43; O 1.40 -2.36 -0.90; O -1.60 0.47 -2.42; In 0.89 -2.56 1.16; O -0.05 -0.19 2.98; In 0.39 1.30 -2.67; In 0.59 3.13 -0.03; Zn 1.71 0.92 2.55; O 0.15 2.52 1.97; In -3.08 0.19 -0.89; O 1.22 -0.64 -2.94", "imaginary_wavenumber_cm⁻¹": 1165}, "end": {"hydrogen_is": "a hydroxyl", "hydrogen": [{"nearest_O_Å": 0.986, "next_O_Å": 2.03, "between_those_O_Å": 2.95, "nearest_O's_metals": "Sn at 2.16 Å (6 O), In at 2.22 Å (6 O), In at 2.45 Å (7 O)", "Bader_charge_e": 0.61}]}, "end_over_the_start_eV": {"r²SCAN": 0.15, "HSE06": 0.2, "DD-PBE0": 0.2, "HISS": 0.24, "HSE06, relaxed": 0.19}, "barrier_eV": {"r²SCAN": 0.39, "HSE06": 0.46, "DD-PBE0": 0.47, "HISS": 0.57, "HSE06, relaxed": 0.46}, "barrier's_range_across_methods": {"eV": 0.18, "percent_of_their_mean": 38}, "zero-point_change_eV": -0.13, "rates": {"100 °C": {"prefactor_THz": 570.0, "log10_of_the_rate_per_second": {"r²SCAN": 9.4, "HSE06": 8.5, "DD-PBE0": 8.4, "HISS": 7.0, "HSE06, relaxed": 8.6}, "range_in_decades": 2.4, "H's_rate_over_D's": 5.0}, "250 °C": {"prefactor_THz": 140.0, "log10_of_the_rate_per_second": {"r²SCAN": 10.3, "HSE06": 9.7, "DD-PBE0": 9.6, "HISS": 8.6, "HSE06, relaxed": 9.7}, "range_in_decades": 1.7, "H's_rate_over_D's": 3.1}, "400 °C": {"prefactor_THz": 69.0, "log10_of_the_rate_per_second": {"r²SCAN": 10.9, "HSE06": 10.4, "DD-PBE0": 10.3, "HISS": 9.6, "HSE06, relaxed": 10.4}, "range_in_decades": 1.3, "H's_rate_over_D's": 2.5}}}, {"hop": "the proton moves to another O", "saddles_on_the_way": 1, "H_moves_Å": [1.39], "film's_change": {"furthest_move": "O by 0.79 Å", "move_over_0.5_Å": "2 O", "bonds_broken": "2 Zn–O", "bonds_made": "3 In–O, 1 Ga–O and 1 Zn–O"}, "saddle": {"its_unstable_mode_moves_most": "H", "hydrogen": [{"nearest_O_Å": 1.239, "next_O_Å": 1.25, "between_those_O_Å": 2.42, "nearest_O's_metals": "Sn at 2.14 Å (6 O), Zn at 2.15 Å (5 O), In at 2.32 Å (6 O)", "Bader_charge_e": 0.6}], "atoms_within_3.5_Å_of_the_moving_H_xyz": "H 0.00 0.00 0.00; O -0.22 0.67 1.02; O 0.49 -0.15 -1.14; In 0.21 1.98 -0.85; Zn 1.39 -0.28 2.08; Zn 1.54 -1.83 -1.01; Sn -2.32 1.00 1.29; O -2.76 -0.70 0.33; O -2.10 1.92 -0.54; O 1.73 -2.13 0.94; O -1.09 -2.70 -0.17; O 2.75 0.89 1.12; In -0.06 -0.02 -3.30; Zn 3.17 0.65 -0.81", "imaginary_wavenumber_cm⁻¹": 1204}, "end": {"hydrogen_is": "a hydroxyl", "hydrogen": [{"nearest_O_Å": 0.98, "next_O_Å": 2.13, "between_those_O_Å": 2.74, "nearest_O's_metals": "Sn at 2.22 Å (6 O), Zn at 2.27 Å (5 O), In at 2.34 Å (6 O)", "Bader_charge_e": 0.6}]}, "end_over_the_start_eV": {"r²SCAN": 0.64, "HSE06": 0.72, "DD-PBE0": 0.72, "HISS": 0.8, "HSE06, relaxed": 0.71}, "barrier_eV": {"r²SCAN": 0.98, "HSE06": 1.06, "DD-PBE0": 1.08, "HISS": 1.22, "HSE06, relaxed": 1.05}, "barrier's_range_across_methods": {"eV": 0.24, "percent_of_their_mean": 23}, "zero-point_change_eV": -0.15, "rates": {"100 °C": {"prefactor_THz": 1800.0, "log10_of_the_rate_per_second": {"r²SCAN": 2.1, "HSE06": 0.9, "DD-PBE0": 0.7, "HISS": -1.2, "HSE06, relaxed": 1.0}, "range_in_decades": 3.3, "H's_rate_over_D's": 5.8}, "250 °C": {"prefactor_THz": 350.0, "log10_of_the_rate_per_second": {"r²SCAN": 5.1, "HSE06": 4.3, "DD-PBE0": 4.1, "HISS": 2.8, "HSE06, relaxed": 4.4}, "range_in_decades": 2.3, "H's_rate_over_D's": 3.3}, "400 °C": {"prefactor_THz": 160.0, "log10_of_the_rate_per_second": {"r²SCAN": 6.9, "HSE06": 6.3, "DD-PBE0": 6.1, "HISS": 5.1, "HSE06, relaxed": 6.3}, "range_in_decades": 1.8, "H's_rate_over_D's": 2.5}}}, {"hop": "the proton moves to another O", "saddles_on_the_way": 1, "H_moves_Å": [1.14], "film's_change": {"furthest_move": "O by 0.83 Å", "move_over_0.5_Å": "2 O", "bonds_broken": "1 In–O and 1 Ga–O", "bonds_made": "1 Zn–O"}, "saddle": {"its_unstable_mode_moves_most": "H", "hydrogen": [{"nearest_O_Å": 1.221, "next_O_Å": 1.27, "between_those_O_Å": 2.41, "nearest_O's_metals": "In at 2.16 Å (5 O), In at 2.25 Å (7 O), In at 2.27 Å (6 O)", "Bader_charge_e": 0.6}], "atoms_within_3.5_Å_of_the_moving_H_xyz": "H 0.00 0.00 0.00; O -0.83 -0.32 -0.84; O 1.14 0.44 0.33; In 0.91 0.75 -1.83; O -0.34 -2.11 1.40; In -0.20 -2.49 -0.83; Zn 2.33 -1.13 0.49; O -1.96 0.00 1.99; In -2.75 -0.52 0.12; In 0.93 2.51 0.91; O 1.62 -1.25 -1.97; O 0.29 2.68 -1.24; O -1.39 2.61 1.09; O 1.73 -2.99 0.07", "imaginary_wavenumber_cm⁻¹": 1135}, "end": {"hydrogen_is": "a hydroxyl", "hydrogen": [{"nearest_O_Å": 0.98, "next_O_Å": 2.25, "between_those_O_Å": 2.81, "nearest_O's_metals": "In at 2.26 Å (5 O), In at 2.30 Å (6 O), In at 2.30 Å (7 O)", "Bader_charge_e": 0.6}]}, "end_over_the_start_eV": {"r²SCAN": 0.65, "HSE06": 0.6, "DD-PBE0": 0.59, "HISS": 0.55, "HSE06, relaxed": 0.58}, "barrier_eV": {"r²SCAN": 1.01, "HSE06": 0.98, "DD-PBE0": 0.99, "HISS": 1.02, "HSE06, relaxed": 0.97}, "barrier's_range_across_methods": {"eV": 0.05, "percent_of_their_mean": 5}, "zero-point_change_eV": -0.09, "rates": {"100 °C": {"prefactor_THz": 180.0, "log10_of_the_rate_per_second": {"r²SCAN": 0.7, "HSE06": 1.1, "DD-PBE0": 1.0, "HISS": 0.5, "HSE06, relaxed": 1.2}, "range_in_decades": 0.7, "H's_rate_over_D's": 5.5}, "250 °C": {"prefactor_THz": 49.0, "log10_of_the_rate_per_second": {"r²SCAN": 4.0, "HSE06": 4.3, "DD-PBE0": 4.2, "HISS": 3.9, "HSE06, relaxed": 4.4}, "range_in_decades": 0.5, "H's_rate_over_D's": 3.1}, "400 °C": {"prefactor_THz": 26.0, "log10_of_the_rate_per_second": {"r²SCAN": 5.9, "HSE06": 6.1, "DD-PBE0": 6.0, "HISS": 5.8, "HSE06, relaxed": 6.2}, "range_in_decades": 0.4, "H's_rate_over_D's": 2.4}}}]}, {"charge": "−1", "start": {"hydrogen_is": "H on metal", "hydrogen": [{"nearest_O_Å": 2.61, "its_metals": "In at 1.88 Å (4 O), In at 1.88 Å (5 O)", "Bader_charge_e": -0.42}]}, "search": "22 relaxations at neighbouring places, 12 NEBs and 15 saddles", "ionising": "It can give electrons to the conduction band, as it becomes a hydroxyl. In r²SCAN the lowest such way found has its top 0.96 eV over the start. That is only an upper bound, and has no rate, since the band lies well over its true edge at this k-point.", "hops": [{"hop": "from H on metal to a hydroxyl", "saddles_on_the_way": 1, "H_moves_Å": [2.0], "film's_change": {"furthest_move": "In by 0.87 Å", "move_over_0.5_Å": "1 In", "bonds_broken": "1 In–O and 1 Ga–O", "bonds_made": "1 In–O"}, "saddle": {"its_unstable_mode_moves_most": "H", "hydrogen": [{"nearest_O_Å": 1.475, "its_metals": "In at 1.90 Å (4 O)", "Bader_charge_e": 0.04}], "atoms_within_3.5_Å_of_the_moving_H_xyz": "H 0.00 0.00 0.00; O 1.47 -0.02 -0.03; In -1.73 0.38 0.69; O -0.06 -1.55 -1.91; Zn 0.75 1.40 1.96; Ga 1.64 1.64 -1.04; O -0.50 0.06 2.54; In -1.31 0.05 -2.28; O 0.04 1.90 -1.94; O 0.99 2.65 0.48; In 2.01 -1.43 -1.74; O -2.36 2.40 -0.33; Sn 3.00 -0.67 1.41; O -2.32 -2.60 -0.09", "imaginary_wavenumber_cm⁻¹": 1060}, "end": {"hydrogen_is": "a hydroxyl", "hydrogen": [{"nearest_O_Å": 0.984, "next_O_Å": 1.83, "between_those_O_Å": 2.67, "nearest_O's_metals": "Ga at 2.03 Å (5 O), Sn at 2.23 Å (6 O), Zn at 2.31 Å (5 O), In at 2.61 Å (7 O)", "Bader_charge_e": 0.61}], "trapped_electrons": {"of_the_highest_filled_level": "In with 4 O has 22% (and gains 0.68 e), In with 5 O has 10% (and gains 0.31 e)", "closest_of_those_metals": "In–In at 2.87 Å, against 3.98 in the perfect film"}}, "end_over_the_start_eV": {"r²SCAN": 0.06, "HSE06": -0.05, "DD-PBE0": -0.02, "HISS": 0.08, "HSE06, relaxed": -0.07}, "barrier_eV": {"r²SCAN": 0.96, "HSE06": 0.91, "DD-PBE0": 0.92, "HISS": 0.97, "HSE06, relaxed": 0.91}, "barrier's_range_across_methods": {"eV": 0.06, "percent_of_their_mean": 6}, "zero-point_change_eV": -0.03, "rates": {"100 °C": {"prefactor_THz": 16.0, "log10_of_the_rate_per_second": {"r²SCAN": 0.3, "HSE06": 0.9, "DD-PBE0": 0.8, "HISS": 0.1, "HSE06, relaxed": 1.0}, "range_in_decades": 0.8, "H's_rate_over_D's": 2.9}, "250 °C": {"prefactor_THz": 9.0, "log10_of_the_rate_per_second": {"r²SCAN": 3.8, "HSE06": 4.2, "DD-PBE0": 4.1, "HISS": 3.6, "HSE06, relaxed": 4.2}, "range_in_decades": 0.6, "H's_rate_over_D's": 2.0}, "400 °C": {"prefactor_THz": 7.0, "log10_of_the_rate_per_second": {"r²SCAN": 5.7, "HSE06": 6.0, "DD-PBE0": 5.9, "HISS": 5.6, "HSE06, relaxed": 6.0}, "range_in_decades": 0.4, "H's_rate_over_D's": 1.7}}, "notes": ["At the end, in r²SCAN and HSE06, the highest filled level lies over the conduction edge or within 0.3 eV of it, so in a larger cell the band may take its electrons."]}, {"hop": "H moves among the metals", "saddles_on_the_way": 1, "H_moves_Å": [3.49], "film's_change": {"furthest_move": "O by 0.71 Å", "move_over_0.5_Å": "2 O", "bonds_made": "1 In–O and 1 Zn–O"}, "saddle": {"its_unstable_mode_moves_most": "H", "hydrogen": [{"nearest_O_Å": 2.391, "its_metals": "Zn at 1.76 Å (4 O), In at 2.22 Å (5 O)", "Bader_charge_e": -0.47}], "atoms_within_3.5_Å_of_the_moving_H_xyz": "H 0.00 0.00 0.00; Zn -1.11 -0.97 0.97; In 0.09 -1.29 -1.81; O -1.84 -1.19 -0.95; O 0.61 -1.15 2.07; O 0.28 2.07 1.61; O 0.81 0.53 -2.48; Ga 1.04 0.60 2.42; In -1.73 1.92 0.86; O -2.14 0.30 2.13; O 0.60 -2.94 -0.52; O -2.17 1.84 -1.15; Ga 1.33 -2.58 1.19; Ga -2.89 0.14 -1.63; O 2.53 2.08 -0.64", "imaginary_wavenumber_cm⁻¹": 245}, "end": {"hydrogen_is": "H on metal", "hydrogen": [{"nearest_O_Å": 2.41, "its_metals": "Ga at 1.85 Å (4 O), In at 1.97 Å (5 O)", "Bader_charge_e": -0.49}]}, "end_over_the_start_eV": {"r²SCAN": 0.71, "HSE06": 0.77, "DD-PBE0": 0.78, "HISS": 0.93, "HSE06, relaxed": 0.75}, "barrier_eV": {"r²SCAN": 1.21, "HSE06": 1.28, "DD-PBE0": 1.29, "HISS": 1.46, "HSE06, relaxed": 1.27}, "barrier's_range_across_methods": {"eV": 0.25, "percent_of_their_mean": 19}, "zero-point_change_eV": -0.07, "rates": {"100 °C": {"prefactor_THz": 44.0, "log10_of_the_rate_per_second": {"r²SCAN": -2.8, "HSE06": -3.6, "DD-PBE0": -3.7, "HISS": -6.1, "HSE06, relaxed": -3.5}, "range_in_decades": 3.3, "H's_rate_over_D's": 1.5}, "250 °C": {"prefactor_THz": 31.0, "log10_of_the_rate_per_second": {"r²SCAN": 1.8, "HSE06": 1.2, "DD-PBE0": 1.1, "HISS": -0.6, "HSE06, relaxed": 1.2}, "range_in_decades": 2.4, "H's_rate_over_D's": 1.4}, "400 °C": {"prefactor_THz": 26.0, "log10_of_the_rate_per_second": {"r²SCAN": 4.3, "HSE06": 3.9, "DD-PBE0": 3.8, "HISS": 2.5, "HSE06, relaxed": 3.9}, "range_in_decades": 1.9, "H's_rate_over_D's": 1.3}}}]}], "note_on_the_runs": "A run of rough relaxations has up to four, with the time of all and the steps of the longest.", "run_times": ["rough r²SCAN relaxations of a search, in our DFT code, 11 runs (146 atoms): 109 to 925 s each on 4 vCPUs (AMD EPYC, Intel Xeon).", "rough r²SCAN bands, with their saddles and descents, in our DFT code, 44 runs (146 atoms): 224 to 3,980 s each on 4 vCPUs (AMD EPYC, Intel Xeon).", "r²SCAN saddle search and single point, in our DFT code, 6 runs (146 atoms): 137 to 283 s each on 8 vCPUs (AMD EPYC).", "single points in HSE06, DD-PBE0, HISS, with the search for lower states, in our DFT code, 10 runs (146 atoms): 37 to 53 s each on one H100.", "HSE06 saddle search and single point, in our DFT code, 5 runs (146 atoms): 28 to 30 s each on one H100.", "r²SCAN relaxation and single point, in our DFT code, 5 runs (146 atoms): 131 to 288 s each on 8 vCPUs (AMD EPYC, Intel Xeon).", "HSE06 relaxation and single point, in our DFT code, 5 runs (146 atoms): 22 to 36 s each on one H100.", "the whole cell's rough r²SCAN force constants, by finite differences, in our DFT code, 7 runs (146 atoms): 127 to 197 s each on one H100."]}